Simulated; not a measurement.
{"formula": "Ac4AuI5", "space_group": "C2/m", "property": "Bader charges", "method": {"name": "r²SCAN+rVV10, with Bader's analysis of the density", "program": "our DFT code", "known_error": "In our tests on over 100 crystals, our DFT code's and VASP's mean charges of an element differed by 0.01 e in the median, and by about 0.3 e at most, in perchlorates, where our DFT code's match a calculation with all the electrons."}, "notes": ["Sites are numbered by element in the order of the structure's list, and are given only where an element's atoms differ by 0.05 e or more.", "A Bader charge is not an oxidation state: in a salt it's usually smaller, and in an alloy it also counts how the atoms share the space.", "Our own script averages the atoms' charges, and gives any maximum of the density on a bond between two like atoms of a non-metal or metalloid to those atoms.", "Electrons between the atoms, as in an electride, count as an atom's unless the density has a maximum there.", "The values leave out spin–orbit coupling."], "structure": {"cell": {"a": 20.472, "b": 4.472, "c": 9.542, "beta": 104.07}, "sites": [["Au", "2a", 0, 0, 0], ["Ac", "4i", 0.1562, 0, 0.0774], ["Ac", "4i", 0.496, 0, 0.7783], ["I", "2c", 0, 0, 0.5], ["I", "4i", 0.3297, 0, 0.1907], ["I", "4i", 0.3251, 0, 0.6471]], "relaxed_in": "r²SCAN+rVV10", "starting_structure": "a calculated one from the Alexandria database"}, "values": {"mean_charges_e": {"Au": -2.69, "Ac": 1.67, "I": -0.8}, "charges_of_unlike_sites_e": {"I1": -0.81, "I2": -0.84, "I3": -0.76}, "mean_basin_volumes_Å3": {"Au": 43.5, "Ac": 29.6, "I": 51.5}}, "ground_state": {"method": "r²SCAN+rVV10", "program": "our DFT code", "energy_above_hull_meV_per_atom": 24, "magnetic_order": "none"}, "run_times": {"this_property": ["Our DFT code, r²SCAN+rVV10 single point with Bader charges (10 atoms, 240 k-points): 55 s on 16 vCPUs (Intel Xeon)."]}}